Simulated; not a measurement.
{"formula": "ZrIrGa", "space_group": "Pnma", "property": "electric field gradients and quadrupole couplings", "method": {"name": "r²SCAN", "program": "dft", "known_error": "These runs use's own PAW data, which differ from the ground state's."}, "notes": ["The gradients are for atoms at rest. Vzz is the tensor's principal value of largest size. A coupling is the size of eQVzz/h, for the isotope's tabulated quadrupole moment Q (Stone, IAEA, INDC(NDS)-0833, 2021).", "Spin–orbit coupling is left out, which can move the gradients at and beside Ir. In our tests it moved some heavy elements' by next to nothing, and Bi's in Bi₂Se₃ by over half."], "caution": "Some of these results are doubtful; see the notes after them.", "structure": {"cell": {"a": 6.463, "b": 4.29, "c": 7.459}, "sites": [["Zr", "4c", 0.0133, 0.25, 0.187], ["Ir", "4c", 0.2527, 0.25, 0.8981], ["Ga", "4c", 0.1539, 0.25, 0.5695]], "relaxed_in": "r²SCAN", "starting_structure": "a calculated one from the Alexandria database"}, "values": {"sites": {"Zr": {"Vzz_1e21_V_per_m2": 3.75, "asymmetry": 0.39, "isotope": "91Zr", "quadrupole_coupling_size_MHz": 15.9, "highest_NQR_line_MHz": 4.65}, "Ir": {"Vzz_1e21_V_per_m2": 24.2, "asymmetry": 0.67, "Vzz_axis": "at 73° to its shortest bond (to Ga)", "isotope": "191Ir", "quadrupole_coupling_size_MHz": 478, "highest_NQR_line_MHz": 256}, "Ga": {"Vzz_1e21_V_per_m2": 5.38, "asymmetry": 0.76, "isotope": "69Ga", "quadrupole_coupling_size_MHz": 22.2, "highest_NQR_line_MHz": 12.1}}}, "ground_state": {"method": "r²SCAN", "program": "dft", "energy_above_hull_meV_per_atom": 21, "magnetic_order": "none"}, "notes_on_the_results": {"notes": ["By Löwdin's projections in the DFT code, Ir's d orbitals hold 8.06 electrons, and dxy + dx²−y² − (dxz + dyz)/2 − dz² is −0.02, with z along the axis of Vzz. These counts move charge from anions to cations, so they compare only between sites with like neighbours, and to about 0.03 electron. A positive imbalance makes Vzz more positive, but uneven p orbitals, which aren't counted, often outweigh it.", "The gradient at Ir is less sure than the known error says.", "At Zr and Ga, a coarser mesh of k-points may change the gradient by up to a quarter, or by 0.04 × 10²¹ V/m² where it is small.", "The remaining notes are on the crystal's structure and ground state.", "The crystal lies 21 meV per atom above another structure of this formula, one built by analogy with a form of ZrRhGa, in space group P-62m."]}, "run_times": {"this_property": ["r²SCAN single point with electric field gradients (12 atoms, 896 k-points): 51 s on 4 vCPUs (Intel Xeon).", "r²SCAN single point with electric field gradients on a coarser k-mesh as a check (12 atoms, 432 k-points): 21 s on 4 vCPUs (Intel Xeon).", "r²SCAN single point (12 atoms, 432 k-points): 17 s on 16 vCPUs (Intel Xeon).", "Together these used 9.3 vCPU-minutes."]}}